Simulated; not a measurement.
{"material": "amorphous Zn₆₅In₃₅ oxide", "nominal_atomic_percent": {"In": 16.09, "O": 54.02, "Zn": 29.89}, "how_its_cells_were_made": "The learned potential PET-MAD-S 1.6 cooled 6 melts of about 100 atoms (starting temperature 2900 to 3200 K) at 65 to 190 K/ps, with its pressure corrected to DFT's, to 45% of their starting temperature, and then to 300 K in a few ps. VASP, in r²SCAN+rVV10 without spin, then relaxed each glass's atoms and volume at 0 K. Springs kept the hot anions from pairing. So fast a quench leaves more disorder than a real glass has, and the composition may really crystallise or unmix.", "cell": "Number 3 of 6. One cell's values scatter about the glass's.", "atoms_in_the_cell": {"In": 16, "O": 54, "Zn": 30}, "structure": {"method": "A learned potential's quench, last relaxed in r²SCAN+rVV10 by our DFT code.", "cubic_cell_side_angstrom": 10.792, "positions_angstrom": {"In": [[9.06, 3.47, 3.63], [1.66, 2.9, 5.25], [6.44, 5.79, 3.15], [7.12, 10.79, 3.77], [10.58, 1.93, 7.87], [7.02, 2.65, 9.42], [10.32, 10.46, 5.3], [7.24, 2.18, 6.5], [1.85, 0.37, 2.62], [2.27, 4.81, 10.1], [2.0, 1.51, 10.31], [5.25, 5.36, 8.74], [7.73, 7.63, 8.57], [1.49, 5.45, 7.06], [4.0, 6.03, 5.46], [2.12, 10.49, 7.61]], "O": [[1.17, 6.27, 9.0], [6.53, 6.63, 9.9], [6.97, 7.18, 1.7], [9.0, 0.84, 6.62], [9.5, 5.65, 0.05], [8.78, 9.59, 4.05], [6.59, 0.99, 8.2], [2.38, 4.82, 5.25], [2.88, 3.2, 0.56], [9.03, 9.6, 0.83], [8.45, 1.58, 3.01], [4.66, 5.58, 2.03], [3.42, 1.24, 8.64], [8.5, 8.73, 6.78], [6.19, 10.38, 1.96], [6.12, 1.33, 4.99], [0.98, 1.12, 6.19], [5.52, 6.6, 6.89], [0.86, 9.71, 3.76], [3.12, 9.33, 9.16], [8.17, 5.84, 7.62], [8.96, 3.1, 8.69], [3.29, 4.47, 8.16], [8.24, 3.72, 5.59], [10.0, 7.22, 2.72], [7.84, 1.62, 0.27], [0.77, 9.28, 6.54], [5.54, 4.76, 4.76], [5.22, 2.5, 2.43], [0.58, 0.32, 9.01], [0.5, 0.59, 0.97], [9.68, 8.34, 9.15], [3.84, 6.33, 10.04], [7.69, 4.37, 2.24], [0.13, 6.77, 6.02], [7.88, 6.41, 4.59], [3.9, 8.22, 1.56], [5.93, 8.99, 4.7], [3.15, 7.43, 4.07], [0.96, 8.48, 0.46], [3.99, 10.05, 6.68], [10.26, 3.33, 1.38], [0.87, 3.14, 9.49], [3.72, 10.71, 3.53], [0.25, 3.73, 6.76], [1.52, 2.27, 3.32], [10.64, 4.7, 3.73], [1.59, 5.49, 1.35], [6.24, 9.16, 8.29], [5.96, 3.56, 7.69], [6.07, 4.06, 10.58], [3.13, 0.27, 0.83], [2.82, 7.18, 6.84], [3.7, 2.33, 5.67]], "Zn": [[9.35, 4.52, 7.17], [8.48, 8.25, 2.08], [4.02, 2.77, 7.57], [7.75, 10.33, 7.57], [5.2, 7.11, 0.59], [4.63, 0.71, 1.91], [7.73, 8.23, 5.09], [1.4, 3.6, 1.98], [2.94, 6.56, 2.26], [10.41, 5.5, 1.84], [2.84, 9.17, 0.27], [10.55, 9.89, 10.39], [4.26, 0.48, 5.28], [10.7, 7.08, 10.26], [7.58, 5.57, 0.42], [10.3, 8.02, 7.35], [4.59, 3.88, 1.14], [0.37, 8.64, 2.26], [7.04, 2.6, 1.76], [7.01, 5.39, 6.11], [5.23, 8.54, 6.61], [7.47, 10.55, 0.61], [4.82, 10.55, 8.53], [4.97, 2.96, 4.31], [2.89, 7.49, 8.75], [4.43, 8.86, 3.35], [9.89, 6.33, 4.5], [9.66, 1.45, 1.4], [1.73, 8.05, 5.33], [10.0, 3.81, 10.29]]}}, "density": {"method": "The volume that VASP's r²SCAN+rVV10 gave after the learned potential's quench.", "known_error": "It was 4% from the measured density (root mean square) in 45 oxide glasses and dense films.", "g_per_cm3": 6.16}, "thermal_conductivity": {"method": "Calculated by the harmonic theory of Allen and Feldman, in r²SCAN+rVV10 without spin, by our plane-wave PAW DFT code. That relaxed the cell's atoms again at its volume, to 0.003 eV/Å, and found its force constants by perturbation theory, at 500 eV and Γ. They were interpolated to 4×4×4 wavevectors, with the long-ranged forces of the Born charges. A mode's diffusivity sums its couplings to the others by the heat flux, and we gave that sum's delta function a Gaussian's standard deviation of 0.92 meV, which is four spacings of the lower half of the modes. The modes have Bose–Einstein statistics, and the structure is frozen at every temperature. Anharmonicity, the long free paths of sound waves, any electrons' heat and a film's interfaces are left out.", "known_error": "It usually reads low, and it failed its check on films. For about 55 bulk oxide glasses at room temperature, it gave a median 0.8 of the measured value, and 0.65 to 1.1 for eight in ten. About a quarter of those were measured as diffusivities, which we multiplied by our own heat capacities. For 19 oxide and nitride films the median was 0.8 too, but that range was 0.5 to 1.6, and it predicted the changes between one laboratory's films no better than assuming none. In–Zn and In–Ga–Zn oxides read 0.45 to 0.75, and no oxide of Hf or Zr could be checked. Other temperatures are nearly unchecked, and the cold values can be much lower still, as Si₃N₄'s was at 100 K.", "at_300_k_w_per_m_k": 0.827, "along_x_y_and_z_at_300_k_w_per_m_k": [0.815, 0.855, 0.811], "by_temperature_w_per_m_k": {"100 K": 0.488, "150 K": 0.628, "200 K": 0.721, "250 K": 0.784, "300 K": 0.827, "400 K": 0.878, "500 K": 0.905, "600 K": 0.921}}, "dielectric_response": {"method": "Perturbation theory in r²SCAN+rVV10 by our DFT code, on a shifted 2×2×2 mesh, with the ions' part from the harmonic modes at Γ. One soft mode can dominate that part in a cell.", "known_error": "These weren't themselves checked against measurements. In 356 oxide cells both constants were a median 2% above those of a method in VASP, whose static constant erred by about 25% against measured oxides. That one was 1.6 to 1.8 times too high for five of nine films with much La or Zr, and only 0.4 to 0.6 of the four highest measured constants, those of Nb₂O₅, SrTa₂O₆, LaLuO₃ and a bismuth borate.", "electronic_dielectric_constant": 4.51, "static_dielectric_constant": 15.5, "mean_born_charges_e": {"In": 3.17, "O": -2.11, "Zn": 2.1}}, "notes_on_the_results": {"remarks": ["1 of the 6 melts showed Bragg peaks at first, and ended amorphous only when cooled again, faster."]}, "run_times": ["r²SCAN+rVV10 relaxation, perturbation theory with a field and Allen–Feldman sums in our DFT code (100 atoms): 717 s on 16 vCPUs (AMD EPYC)."]}